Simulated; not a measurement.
{"formula": "V2NiB2", "space_group": "P4/mbm", "property": "optical response and colour of a metal", "method": {"name": "r²SCAN", "program": "dft", "known_error": "In our tests on 21 metals, its reflectance near 633 nm missed the measured one by 4 percentage points in the median, but by 19 to 28 in copper, TiN and AuAl₂, and in an earlier test by 38 in VN."}, "notes": ["The spectrum is that of independent particles, without local fields or spin–orbit coupling. The free electrons' damping isn't calculated, but taken as 0.1 eV. The transitions between bands are smeared by 0.1 eV, and their lifetimes, which would smooth peaks and dips, are left out.", "A reflectance is a flat surface's at normal incidence, and the colour is that of its mirror reflection in daylight. They and ε are means over polarisations. The film is free-standing and has that mean ε, and the sunlight is AM1.5G. The sphere is far smaller than the wavelength, and a value for a range is a mean over photon energy. The dip is the lowest clear local minimum from 390 to 750 nm, and its place is only rough.", "The lowest plasmon is taken as the first energy at which ε₁ rises through zero with an ε₂ under 2, or under 5 if that zero is sharp. The strongest peak of energy loss can lie far higher. Over 8 eV ε₁ often grazes zero, so the plasmon can be many eV wide, and another zero could have counted. Its energy hasn't been tested against measurement."], "values": {"unscreened_plasma_energy_of_free_electrons_eV": 3.1, "least_unscreened_plasma_energy_over_polarisations_eV": 2.98, "polarisation_of_plasmon_and_onset": "none, as they are those of the mean ε", "lowest_plasmon_eV": 11.57, "interband_onset_eV": null, "reflectance_percent": {"450 nm": 49, "550 nm": 53, "633 nm": 53, "650 nm": 54}, "permittivity_at_633_nm": {"ε1": 4.1, "ε2": 23}, "dip_in_reflectance": {"wavelength_nm": 460, "reflectance_percent": 49}, "interband_ε2": {"0.5 eV": 70, "0.75 eV": 36, "1 eV": 30, "1.25 eV": 32, "1.5 eV": 28, "2 eV": 22, "3 eV": 20, "5 eV": 7.9}, "colour_CIELAB": {"L*": 77, "a*": 0, "b*": 3, "C*": 3}, "sunlight_absorbed_by_an_opaque_piece_percent": 44, "daylight_through_a_10_nm_film_percent": 20, "width_of_hyperbolic_range_eV": 0.0, "absorption_of_a_small_sphere_in_water_um2_per_um3": {"400 to 700 nm": 11, "700 to 1350 nm": 4.4}, "mean_interband_ε2_from_800_to_2500_nm": 35}, "structure": {"cell": {"a": 5.438, "c": 3.131}, "sites": [["V", "4g", 0.1769, 0.6769, 0], ["Ni", "2b", 0, 0, 0.5], ["B", "4h", 0.3858, 0.8858, 0.5]], "relaxed_in": "r²SCAN", "starting_structure": "a calculated one from the Alexandria database"}, "ground_state": {"method": "r²SCAN", "program": "dft", "energy_above_hull_meV_per_atom": 87, "magnetic_order": "none"}, "notes_on_the_results": {"notes": ["The free electrons' plasma energy is 3.10 eV (3.2 across c and 3.0 along c). The mean ε₁ first rises through zero at 0.79 eV, but with an ε₂ of 38 that is too damped to count as a plasmon. The lowest zero that is sharp, or has little loss, is the plasmon at 11.57 eV.", "The mean ε₂ of the transitions between bands is already over 1 at 0.3 eV, the lowest energy that is looked at, so no onset is given. A clear window, in which it stays under 1 just above the plasmon, is looked for only where the plasmon lies under 5 eV.", "At 633 nm, depending on the polarisation, it reflects 56% across c and 47% along c, a contrast of 10 points by the unrounded values.", "The absorption of a small sphere of it in water has no strong, clear peak between 0.5 and 5 eV, but rises to 67 μm² per μm³ by 5 eV. The sphere's plasmon needs ε₁ near −3.5 and a small ε₂.", "From 5.12 eV to 5.74 eV, ε₁ is negative for one polarisation and positive for another, and that is the widest of several such stretches. But to count as hyperbolic it has to be larger in size than ε₂ in both, and no such range is 0.05 eV wide. Within that stretch it comes nearest at 5.47 eV, where ε is −1.9 + 9.5i across c and 1.8 + 9.1i along c."]}, "run_times": {"this_property": ["r²SCAN single point with independent-particle optics (10 atoms, 648 k-points, 324-point k-mesh for the optics, 115 bands, k·p interpolation between the k-points): 91 s on 4 vCPUs (Intel Xeon)."]}}